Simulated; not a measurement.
{"formula": "Sr2BiMnS5", "space_group": "Cmc2_1", "property": "refractive index and optical absorption", "method": {"name": "r²SCAN by independent particles, moved to HSE06's gap, without excitons, local fields, phonons or spin–orbit coupling", "program": "dft", "known_error": "We have no test on magnets, and in our tests on 54 other crystals with direct gaps over 1.2 eV, it missed the refractive index measured below the gap by 3% on average."}, "notes": ["HSE06 can hold up moments and open a false gap in a compound that is really a metal, as many with one d electron or a mixed valence are.", "The onsets share the error of HSE06's gap. In our tests on 44 magnetic insulators of 3d metals, HSE06 missed the measured gap, mostly an edge of absorption, by 0.7 eV on average, and was usually too wide.", "The remaining notes are on the crystal's structure and ground state.", "Without spin–orbit coupling, the gap in r²SCAN of a compound of Pb, Bi or Po can be far wider than the real one, as it is in PbTe and Bi₂Te₃.", "r²SCAN can choose the wrong magnetic order, or give one to a crystal that really has none."], "caution": "Some of these results are doubtful; see the notes after them.", "structure": {"cell": {"a": 4.078, "b": 17.623, "c": 12.316}, "sites": [["Sr", "4a", 0, 0.1162, 0], ["Sr", "4a", 0, 0.1253, 0.3491], ["Bi", "4a", 0, 0.1978, 0.6526], ["Mn", "4a", 0, 0.4538, 0.2583], ["S", "4a", 0, 0.0152, 0.6784], ["S", "4a", 0, 0.2942, 1.0001], ["S", "4a", 0, 0.3278, 0.3187], ["S", "4a", 0, 0.3436, 0.6739], ["S", "4a", 0, 0.4948, 0.9222]], "relaxed_in": "r²SCAN", "starting_structure": "a calculated one from the Alexandria database"}, "values": {"refractive_index_at_long_wavelengths": 2.93, "electronic_permittivity": 8.6, "refractive_index_at_589_nm": 2.77, "refractive_index_at_589_nm_by_polarisation": {"along a": 2.88, "along b": 2.81, "along c": 2.62}, "birefringence_at_long_wavelengths": 0.301, "birefringence_at_589_nm": 0.259, "abbe_number": null, "onset_of_direct_absorption_at_1_per_μm_eV": 0.91, "onset_above_band_gap_eV": 0.23, "onset_of_direct_absorption_at_10_per_μm_eV": 1.03, "direct_absorption_at_589_nm_per_μm": 5.7, "efficiency_of_an_ideal_solar_cell_0.5_μm_thick_by_direct_absorption_percent": 18.9}, "ground_state": {"method": "r²SCAN", "program": "dft", "energy_above_hull_meV_per_atom": 50, "magnetic_order": "antiferromagnetic"}, "notes_on_the_results": {"notes": ["Every transition is moved up by 0.59 eV, which makes the least direct gap 0.84 eV, as in HSE06. The band gap in HSE06 is 0.68 eV, and without phonons nothing is absorbed between the two.", "The transition across r²SCAN's least direct gap is forbidden or nearly so: its Kane energy 2|p|²/m is under 0.01 eV. The first transition at that point whose mean Kane energy is 1 eV or more lies 3.03 eV higher.", "Some polarisation reaches 1 per μm at 0.86 eV, and at 0.98 eV all of them do, a spread of 0.13 eV. By axis, it is first reached at 0.97 eV along a, 0.86 eV along b and 0.98 eV along c.", "Up to 8 eV, the mean ε₂, smoothed, has peaks of 7.9 at 1.1 eV, 2.0 at 2.3 eV, 11 at 4.5 eV and 6.0 at 7.4 eV.", "Light of 589 nm lies above the direct gap, so the index there is the real part of a complex one, which we haven't tested and which can change fast with the wavelength. The mean index rises by 0.0304 from 656 to 486 nm, for an Abbe number of 58.5, which doesn't count, since the crystal absorbs at or near those wavelengths.", "Sunlight (AM1.5G) offers 61.0 mA/cm² above the band gap of 0.68 eV, of which a film 500 nm thick on a mirror, with no reflection at its front, absorbs 51.0 by direct transitions. With only the radiative loss of a perfect absorber with that gap, a film's efficiency would be 18.9%. That is as uncertain as the absorption near the edge.", "The shift exceeds the gap that it corrects, so the strength of the absorption near the edge is uncertain. Where that absorption is strong, the index is uncertain too, even at long wavelengths. In a magnet one shift for all transitions is crude, and those within an ion's own shell, which colour many such crystals, are missing. If p, d or f levels of Bi form a band edge, spin–orbit coupling mixes them, which can brighten a weak or forbidden transition, though not one that parity forbids, and can shrink the spread between polarisations.", "The order of its spins splits polarisations that the given structure makes alike, so the spread of the onsets is unsure, and the birefringence may owe something to that order.", "The remaining notes are on the crystal's structure and ground state.", "Against the structure on which the magnetic orders were first compared, the lowest one's relaxation shifts atoms by up to 0.09 Å.", "The ground state's band edges weren't searched for again with spin–orbit coupling, so its gap with that may be too wide."]}, "run_times": {"this_property": ["HSE06 single point with band energies, 3 runs (36 atoms, 8 k-points, spin-polarised): from 3.9 min (bands at 6 k-points) to 5.5 min (bands at 11 k-points) on 32 vCPUs (AMD EPYC), summing to 14 min.", "PBEsol+U single point, 2 runs (36 atoms, 4 k-points, spin-polarised): 25 to 29 s each on 4 vCPUs (AMD EPYC).", "PBEsol+U search for the lowest filling of the orbitals (36 atoms, 4 k-points, spin-polarised, light settings): 25 s on 4 vCPUs (AMD EPYC).", "HSE06 single point with band energies (36 atoms, 8 k-points, bands at 6 k-points, spin-polarised): 16 min on 32 vCPUs (AMD EPYC).", "r²SCAN single point with independent-particle optics, 2 runs (36 atoms, 96 k-points, spin-polarised): 4.4 min (1 k-point for the optics, 105 empty bands) and 2.6 h (221 empty bands) on 16 vCPUs (AMD EPYC).", "Together these used 59 vCPU-hours."]}}